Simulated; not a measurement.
{"formula": "ZrTiCuAu", "space_group": "P4mm", "property": "magnetic moments under pressure", "method": {"name": "r²SCAN, from cells of slightly less and more volume with the shape and atoms relaxed, at 0 K", "program": "dft", "known_error": "In our tests of r²SCAN on three strongly magnetic metals, the net moment's fall with pressure was within 12% of the measured one in two of them, but three times too small in YFe₂, and in 29 crystals whose d ln m/d ln V was 1 or more, another meta-GGA found no magnetic order in half, and typically differed by a factor of two in the rest."}, "notes": ["The values leave out spin–orbit coupling."], "caution": "The crystal's structure or ground state is in some doubt; see the notes after the results.", "values": {"log_moment_slope_with_log_volume": 20.6, "hydrostatic_bulk_modulus_GPa": 132}, "structure": {"cell": {"a": 3.317, "c": 6.205}, "sites": [["Zr", "1a", 0, 0, 0], ["Ti", "1b", 0.5, 0.5, 0.296], ["Cu", "1b", 0.5, 0.5, 0.7546], ["Au", "1a", 0, 0, 0.5253]], "relaxed_in": "r²SCAN", "starting_structure": "a calculated one from the Alexandria database"}, "ground_state": {"method": "r²SCAN", "program": "dft", "energy_above_hull_meV_per_atom": 66, "magnetic_order": "antiferromagnetic", "kind_of_order_is_decided_in_this_method": false}, "notes_on_the_results": {"notes": ["With 2% less and more volume (steps of 0.02 in ln V), and the shape and atoms relaxed, in the same magnetic order, the pressure changes by +2.76 and −2.53 GPa, which is a bulk modulus of 132 GPa. Each 1% of volume changes a by 0.38% and c by 0.24%.", "The integral of the spin density's size, which is 0.15 μB per atom, changes by −50.46% when squeezed and by +31.97% when stretched, so d ln m/d ln V is 20.61.", "The remaining notes are on the crystal's structure and ground state.", "The magnetic order is undecided, since the lowest states are too close to rank with confidence. Only some starts reach its moments, and DFT often gives such a metal moments that the real one lacks, so this one's may not be real."]}, "run_times": {"this_property": ["r²SCAN relaxation in a fixed cell, 6 runs (8 atoms, 800 k-points, spin-polarised): from 28 s (3 steps) to 48 s (2 steps) on 16 vCPUs, summing to 3.8 min."]}}